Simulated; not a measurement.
{"material": "amorphous MgO on Ge", "family": "amorphous oxides melted in DFT on cubic channels", "design": {"channel": "Ge", "host": "Mg", "guest": null, "share": 0.5, "nitrogen": 0}, "what": "one periodic stack of amorphous MgO and Ge(001), with two interfaces", "formula": "Mg80Ge88O96", "method": "A stack is periodic, with two abrupt interfaces on Ge(001), and has no native oxide, interlayer, hydrogen or fixed charge. The insulator has just enough extra anions to take the electrons of the faces' cut bonds. The insulator was first melted and quenched between the faces by the learned potential PET-MAD. It was melted again by Langevin dynamics in r²SCAN (420 eV, Γ point, steps of 3 fs, every mass set to 25 u), for 3.6 ps at 4500 K, and cooled over 8.1 ps. The channel was held as the potential had left it, and its outer three planes were freed below 1100 K. Then r²SCAN relaxed it for up to about eight steps at one k-point, with the channel's inner planes held, and lined up the two sides by the potentials at their atoms. The insulator's edges are medians over 6 cells of the glass alone, which PET-MAD quenched and r²SCAN relaxed. They are from PBE0 with 1/ε∞ of exact exchange, in one snapshot of PET-MAD's zero-point and 300 K vibrations. The channel's edges are HSE06's at r²SCAN's lattice, with the valence edge raised as spin–orbit coupling raises r²SCAN's. The code is our DFT code, but for the channel's lattice and spin–orbit shift and the glass's ε∞, which are VASP's.", "check_against_measurements": {"summary": "This method failed its check, on eight pairs whose measured values were already known, all by internal photoemission in one group. The insulator's conduction edge over the channel's valence edge was 0.46 eV off about its mean miss (root mean square), where 0.35 was asked. The same stacks gave about 0.6 without the DFT melt, and one value for every pair would give 0.22. The edge lay 0.4 eV too low on silicon, on average, with ZrO₂'s 0.9 eV too low, and 0.4 eV too high on Ge and GaAs. Barriers for holes weren't scored. The channel's gap, which the barrier for electrons subtracts, is unchecked, as are the density, the permittivity and the bonds.", "properties": {}}, "caveats": ["The channel's faces keep much of the shape that the potential gave them. In trials, about three quarters of silicon's bonds to the insulator outlasted the DFT melt, and a third of Ge's and GaAs's. A silica-rich glass may melt only in part, as half or more of a silica layer's bonds outlasted it too.", "A stack has a gap if r²SCAN gives it over 0.3 eV at its one k-point. The others are averaged in, and the mean is unsound if they are the majority.", "By our own rule, a cell is partly crystallised if its cations' strongest Bragg peak is over half a perfect crystal's. Glassy ones have 0.15 to 0.4 of it, and some lie between.", "The hybrid's gaps of these glasses can miss those of real films by about 2 eV either way. Silica's is 9.9 eV against a measured 8.9 (Afanas'ev and Stesmans, 2000)."], "this_stack": {"electron_barrier_ev": 1.656, "hole_barrier_ev": 3.386, "r2scan_gap_at_one_k_point_ev": 0.666}, "mean_of_all_stacks": {"electron_barrier_ev": 1.591, "hole_barrier_ev": 3.452, "percent_with_a_gap": 75.0}, "partly_crystallised": false, "strongest_bragg_peak_of_the_cations": 0.323, "mean_atom_of_the_channel_faces": {"bonds_to_insulator_anions": 2.125, "bonds_to_insulator_cations": 0.312, "bonds_along_the_face": 0.0, "share_with_under_four_bonds": 0.0}, "largest_force_left_ev_angstrom": 0.123, "without_the_dft_melt": {"electron_barrier_ev": 2.409, "hole_barrier_ev": 2.634}, "share_of_face_bonds_that_outlasted_the_dft_melt": 0.38, "share_of_insulator_bonds_that_outlasted_it": 0.1, "oxygen_oxygen_bonds": 0, "structure_from_learned_potential": {"lattice_angstrom": [[11.361, 0.0, 0.0], [0.0, 11.361, 0.0], [0.0, 0.0, 32.325]], "sites_fractional": [["Ge", 0.9882, 0.9669, 0.4385], ["Ge", 0.2965, 0.2922, 0.4429], ["Ge", 0.988, 0.4945, 0.4316], ["Ge", 0.2831, 0.7906, 0.4323], ["Ge", 0.4942, 0.0031, 0.4379], ["Ge", 0.7724, 0.2733, 0.4365], ["Ge", 0.5296, 0.5016, 0.4636], ["Ge", 0.7738, 0.7527, 0.4379], ["Ge", 0.1431, 0.3818, 0.3967], ["Ge", 0.3835, 0.1409, 0.3953], ["Ge", 0.1311, 0.8841, 0.3902], ["Ge", 0.4001, 0.6266, 0.4002], ["Ge", 0.6193, 0.3903, 0.4], ["Ge", 0.8834, 0.1247, 0.3973], ["Ge", 0.6345, 0.8793, 0.3981], ["Ge", 0.874, 0.6255, 0.388], ["Ge", 0.01, 0.2525, 0.3536], ["Ge", 0.2568, 0.0127, 0.3507], ["Ge", 0.0058, 0.753, 0.3493], ["Ge", 0.2611, 0.5134, 0.3528], ["Ge", 0.5084, 0.2598, 0.3519], ["Ge", 0.7547, 0.0047, 0.3527], ["Ge", 0.5078, 0.7544, 0.3528], ["Ge", 0.7446, 0.4982, 0.3504], ["Ge", 0.125, 0.125, 0.3075], ["Ge", 0.375, 0.375, 0.3075], ["Ge", 0.125, 0.625, 0.3075], ["Ge", 0.375, 0.875, 0.3075], ["Ge", 0.625, 0.125, 0.3075], ["Ge", 0.875, 0.375, 0.3075], ["Ge", 0.625, 0.625, 0.3075], ["Ge", 0.875, 0.875, 0.3075], ["Ge", 0.0, 0.0, 0.2636], ["Ge", 0.25, 0.25, 0.2636], ["Ge", 0.0, 0.5, 0.2636], ["Ge", 0.25, 0.75, 0.2636], ["Ge", 0.5, 0.0, 0.2636], ["Ge", 0.75, 0.25, 0.2636], ["Ge", 0.5, 0.5, 0.2636], ["Ge", 0.75, 0.75, 0.2636], ["Ge", 0.125, 0.375, 0.2197], ["Ge", 0.375, 0.125, 0.2197], ["Ge", 0.125, 0.875, 0.2197], ["Ge", 0.375, 0.625, 0.2197], ["Ge", 0.625, 0.375, 0.2197], ["Ge", 0.875, 0.125, 0.2197], ["Ge", 0.625, 0.875, 0.2197], ["Ge", 0.875, 0.625, 0.2197], ["Ge", 0.0, 0.25, 0.1757], ["Ge", 0.25, 0.0, 0.1757], ["Ge", 0.0, 0.75, 0.1757], ["Ge", 0.25, 0.5, 0.1757], ["Ge", 0.5, 0.25, 0.1757], ["Ge", 0.75, 0.0, 0.1757], ["Ge", 0.5, 0.75, 0.1757], ["Ge", 0.75, 0.5, 0.1757], ["Ge", 0.125, 0.125, 0.1318], ["Ge", 0.375, 0.375, 0.1318], ["Ge", 0.125, 0.625, 0.1318], ["Ge", 0.375, 0.875, 0.1318], ["Ge", 0.625, 0.125, 0.1318], ["Ge", 0.875, 0.375, 0.1318], ["Ge", 0.625, 0.625, 0.1318], ["Ge", 0.875, 0.875, 0.1318], ["Ge", 0.0016, 0.9984, 0.0867], ["Ge", 0.2567, 0.2458, 0.0891], ["Ge", 0.9984, 0.4982, 0.0887], ["Ge", 0.2555, 0.7495, 0.0862], ["Ge", 0.4929, 0.0031, 0.0881], ["Ge", 0.7517, 0.2535, 0.0862], ["Ge", 0.5025, 0.497, 0.085], ["Ge", 0.752, 0.7502, 0.0903], ["Ge", 0.131, 0.3728, 0.048], ["Ge", 0.3559, 0.1093, 0.0422], ["Ge", 0.1279, 0.8733, 0.0426], ["Ge", 0.389, 0.6342, 0.0397], ["Ge", 0.6249, 0.3698, 0.039], ["Ge", 0.8836, 0.1307, 0.0427], ["Ge", 0.6281, 0.8761, 0.0495], ["Ge", 0.8757, 0.6293, 0.0473], ["Ge", 0.0445, 0.2192, 0.0], ["Ge", 0.2349, 0.9735, 0.9859], ["Ge", 0.0082, 0.7369, 0.0005], ["Ge", 0.2333, 0.5202, 0.0058], ["Ge", 0.5021, 0.2194, 0.0008], ["Ge", 0.7308, 0.0197, 0.0076], ["Ge", 0.5479, 0.7378, 0.9976], ["Ge", 0.7519, 0.5151, 0.0021], ["Mg", 0.7084, 0.6534, 0.611], ["O", 0.8593, 0.4608, 0.9673], ["O", 0.0635, 0.9716, 0.4851], ["Mg", 0.1813, 0.9022, 0.7667], ["Mg", 0.8118, 0.0605, 0.893], ["O", 0.1398, 0.0193, 0.8087], ["O", 0.3269, 0.5434, 0.6322], ["Mg", 0.3895, 0.685, 0.8561], ["Mg", 0.9179, 0.8211, 0.7686], ["Mg", 0.2481, 0.395, 0.6178], ["Mg", 0.0386, 0.746, 0.4887], ["O", 0.0497, 0.1293, 0.6191], ["Mg", 0.0651, 0.3779, 0.7931], ["O", 0.3982, 0.5476, 0.8169], ["Mg", 0.7516, 0.0746, 0.7182], ["O", 0.0205, 0.1841, 0.5371], ["O", 0.5763, 0.0104, 0.8048], ["Mg", 0.6814, 0.9127, 0.576], ["O", 0.0255, 0.8999, 0.5966], ["Mg", 0.4852, 0.9897, 0.7541], ["Mg", 0.55, 0.612, 0.7987], ["O", 0.9961, 0.5777, 0.4775], ["Mg", 0.926, 0.7557, 0.5852], ["Mg", 0.5725, 0.8155, 0.6717], ["O", 0.8995, 0.3795, 0.7849], ["Mg", 0.6033, 0.7142, 0.5309], ["Mg", 0.6244, 0.5621, 0.7062], ["O", 0.2399, 0.508, 0.5347], ["O", 0.9846, 0.029, 0.8967], ["Mg", 0.6126, 0.3961, 0.551], ["O", 0.1265, 0.7351, 0.6628], ["Mg", 0.3158, 0.3511, 0.5334], ["Mg", 0.843, 0.3288, 0.7307], ["O", 0.0839, 0.762, 0.7712], ["Mg", 0.7815, 0.8052, 0.9309], ["Mg", 0.5222, 0.5096, 0.6183], ["Mg", 0.9209, 0.1825, 0.6547], ["Mg", 0.4269, 0.3797, 0.8366], ["O", 0.8769, 0.0048, 0.7526], ["Mg", 0.0604, 0.5782, 0.6409], ["O", 0.7589, 0.7631, 0.5682], ["O", 0.3484, 0.8777, 0.7554], ["Mg", 0.6075, 0.0002, 0.9312], ["O", 0.8964, 0.6454, 0.8279], ["Mg", 0.3624, 0.4692, 0.6914], ["Mg", 0.3946, 0.7286, 0.7314], ["O", 0.849, 0.6967, 0.7369], ["Mg", 0.8941, 0.5651, 0.8823], ["Mg", 0.8312, 0.5494, 0.7764], ["O", 0.05, 0.7077, 0.5466], ["O", 0.6762, 0.502, 0.8018], ["O", 0.2627, 0.328, 0.6743], ["Mg", 0.1172, 0.6611, 0.7204], ["O", 0.7774, 0.0514, 0.5631], ["O", 0.2311, 0.0943, 0.8882], ["O", 0.1305, 0.9665, 0.7123], ["O", 0.6508, 0.6239, 0.9783], ["Mg", 0.1648, 0.8374, 0.5633], ["O", 0.8697, 0.2886, 0.6108], ["Mg", 0.5642, 0.3025, 0.6976], ["Mg", 0.7541, 0.0065, 0.8029], ["Mg", 0.1687, 0.671, 0.918], ["O", 0.7621, 0.9532, 0.9603], ["Mg", 0.5163, 0.1439, 0.8337], ["Mg", 0.8759, 0.2917, 0.836], ["O", 0.6484, 0.4494, 0.4952], ["O", 0.7591, 0.1117, 0.6586], ["O", 0.7677, 0.2113, 0.4863], ["Mg", 0.3363, 0.1698, 0.6682], ["O", 0.5043, 0.1986, 0.6506], ["O", 0.194, 0.8562, 0.9482], ["Mg", 0.8543, 0.4544, 0.5983], ["O", 0.8422, 0.1225, 0.8355], ["O", 0.6069, 0.2267, 0.5638], ["Mg", 0.4034, 0.9581, 0.5176], ["Mg", 0.0094, 0.0847, 0.8383], ["O", 0.6868, 0.4846, 0.595], ["O", 0.4546, 0.2648, 0.9508], ["O", 0.5367, 0.7973, 0.9463], ["Mg", 0.4629, 0.2511, 0.5951], ["Mg", 0.2121, 0.0917, 0.5959], ["O", 0.3756, 0.9044, 0.4572], ["O", 0.1259, 0.7874, 0.8708], ["O", 0.0346, 0.5177, 0.6975], ["O", 0.1368, 0.5204, 0.816], ["O", 0.76, 0.8388, 0.7965], ["O", 0.8829, 0.3853, 0.4544], ["O", 0.4012, 0.8003, 0.6753], ["O", 0.0113, 0.2823, 0.9492], ["Mg", 0.6996, 0.7889, 0.7418], ["Mg", 0.7504, 0.7414, 0.8451], ["O", 0.5669, 0.7112, 0.8497], ["Mg", 0.7355, 0.1844, 0.6022], ["Mg", 0.235, 0.2099, 0.8437], ["Mg", 0.3755, 0.4545, 0.9209], ["O", 0.5273, 0.4581, 0.674], ["Mg", 0.0316, 0.2812, 0.5884], ["O", 0.3811, 0.8615, 0.8665], ["Mg", 0.0915, 0.1509, 0.9165], ["Mg", 0.2289, 0.9382, 0.8562], ["O", 0.2701, 0.019, 0.6446], ["O", 0.1393, 0.1055, 0.9746], ["O", 0.5775, 0.9194, 0.624], ["Mg", 0.9068, 0.2882, 0.512], ["Mg", 0.8552, 0.6016, 0.6873], ["O", 0.8297, 0.4043, 0.8779], ["Mg", 0.6615, 0.1198, 0.5206], ["O", 0.7384, 0.1939, 0.9216], ["O", 0.5239, 0.0673, 0.4862], ["Mg", 0.3462, 0.2458, 0.7549], ["O", 0.0648, 0.2677, 0.8458], ["O", 0.2852, 0.595, 0.7269], ["O", 0.9064, 0.833, 0.4545], ["O", 0.2973, 0.3586, 0.8769], ["O", 0.4484, 0.4152, 0.571], ["Mg", 0.0422, 0.463, 0.9549], ["O", 0.2486, 0.9962, 0.5449], ["O", 0.5575, 0.6857, 0.7446], ["O", 0.248, 0.2349, 0.4902], ["O", 0.5902, 0.3005, 0.8399], ["Mg", 0.151, 0.1014, 0.5095], ["Mg", 0.3683, 0.8294, 0.9268], ["O", 0.517, 0.0962, 0.8917], ["O", 0.4709, 0.3651, 0.7473], ["Mg", 0.3712, 0.1257, 0.9208], ["O", 0.5458, 0.4646, 0.9008], ["O", 0.4722, 0.6155, 0.4968], ["O", 0.6211, 0.9459, 0.7134], ["Mg", 0.3017, 0.5841, 0.4868], ["Mg", 0.3101, 0.9498, 0.6982], ["Mg", 0.6231, 0.3463, 0.7785], ["Mg", 0.5862, 0.2604, 0.9057], ["O", 0.7595, 0.6612, 0.8999], ["O", 0.6031, 0.0987, 0.9873], ["O", 0.3759, 0.2172, 0.8128], ["O", 0.5278, 0.6627, 0.588], ["Mg", 0.0464, 0.8793, 0.9148], ["O", 0.0573, 0.5409, 0.9024], ["Mg", 0.458, 0.8248, 0.5946], ["Mg", 0.2875, 0.708, 0.6446], ["Mg", 0.0664, 0.6783, 0.8249], ["O", 0.9496, 0.779, 0.9518], ["O", 0.9077, 0.4421, 0.5397], ["Mg", 0.5907, 0.6358, 0.9113], ["Mg", 0.5913, 0.0515, 0.66], ["O", 0.1989, 0.3444, 0.7589], ["O", 0.3864, 0.1028, 0.7215], ["O", 0.2863, 0.2477, 0.585], ["Mg", 0.6727, 0.4477, 0.8587], ["Mg", 0.8141, 0.5278, 0.4982], ["Mg", 0.8408, 0.3223, 0.9305], ["Mg", 0.3608, 0.5949, 0.5718], ["O", 0.1099, 0.6165, 0.9838], ["Mg", 0.1065, 0.9185, 0.6527], ["O", 0.707, 0.9142, 0.8842], ["O", 0.7273, 0.677, 0.482], ["Mg", 0.9531, 0.0463, 0.5733], ["Mg", 0.067, 0.5322, 0.5443], ["O", 0.2103, 0.7275, 0.4753], ["O", 0.237, 0.4415, 0.9594], ["O", 0.8951, 0.6135, 0.6246], ["O", 0.3714, 0.9897, 0.9595], ["Mg", 0.0234, 0.0802, 0.7352], ["Mg", 0.2726, 0.5032, 0.778], ["Mg", 0.5502, 0.8921, 0.8503], ["O", 0.086, 0.4429, 0.6019], ["O", 0.5345, 0.8746, 0.5416], ["Mg", 0.1129, 0.3591, 0.7046], ["O", 0.6854, 0.6882, 0.67], ["O", 0.3862, 0.41, 0.4691], ["O", 0.693, 0.2337, 0.7366], ["O", 0.9806, 0.2334, 0.7087], ["Mg", 0.147, 0.4345, 0.8681], ["O", 0.3009, 0.7579, 0.5855], ["O", 0.3421, 0.6434, 0.9132], ["O", 0.7685, 0.4758, 0.7172]]}, "structure_after_r2scan_melt": {"lattice_angstrom": [[11.361, 0.0, 0.0], [0.0, 11.361, 0.0], [0.0, 0.0, 32.325]], "sites_fractional": [["Ge", 0.0016, 0.9547, 0.4359], ["Ge", 0.2557, 0.2625, 0.4445], ["Ge", 0.9776, 0.4807, 0.4361], ["Ge", 0.2936, 0.7486, 0.4364], ["Ge", 0.4889, 0.9867, 0.4416], ["Ge", 0.7804, 0.257, 0.4375], ["Ge", 0.5031, 0.4251, 0.466], ["Ge", 0.7756, 0.7465, 0.4449], ["Ge", 0.1366, 0.3837, 0.396], ["Ge", 0.3712, 0.1264, 0.3998], ["Ge", 0.1413, 0.8497, 0.392], ["Ge", 0.4175, 0.6072, 0.3962], ["Ge", 0.6202, 0.3685, 0.4019], ["Ge", 0.8944, 0.1171, 0.3955], ["Ge", 0.6412, 0.878, 0.4017], ["Ge", 0.8698, 0.6182, 0.3928], ["Ge", 0.0107, 0.2542, 0.3529], ["Ge", 0.2504, 0.0012, 0.3526], ["Ge", 0.9954, 0.7461, 0.3503], ["Ge", 0.2583, 0.5115, 0.3513], ["Ge", 0.4966, 0.2486, 0.3534], ["Ge", 0.7531, 0.0029, 0.3529], ["Ge", 0.5113, 0.7601, 0.3528], ["Ge", 0.7357, 0.495, 0.3527], ["Ge", 0.125, 0.125, 0.3075], ["Ge", 0.375, 0.375, 0.3075], ["Ge", 0.125, 0.625, 0.3075], ["Ge", 0.375, 0.875, 0.3075], ["Ge", 0.625, 0.125, 0.3075], ["Ge", 0.875, 0.375, 0.3075], ["Ge", 0.625, 0.625, 0.3075], ["Ge", 0.875, 0.875, 0.3075], ["Ge", 0.0, 0.0, 0.2636], ["Ge", 0.25, 0.25, 0.2636], ["Ge", 0.0, 0.5, 0.2636], ["Ge", 0.25, 0.75, 0.2636], ["Ge", 0.5, 0.0, 0.2636], ["Ge", 0.75, 0.25, 0.2636], ["Ge", 0.5, 0.5, 0.2636], ["Ge", 0.75, 0.75, 0.2636], ["Ge", 0.125, 0.375, 0.2197], ["Ge", 0.375, 0.125, 0.2197], ["Ge", 0.125, 0.875, 0.2197], ["Ge", 0.375, 0.625, 0.2197], ["Ge", 0.625, 0.375, 0.2197], ["Ge", 0.875, 0.125, 0.2197], ["Ge", 0.625, 0.875, 0.2197], ["Ge", 0.875, 0.625, 0.2197], ["Ge", 0.0, 0.25, 0.1757], ["Ge", 0.25, 0.0, 0.1757], ["Ge", 0.0, 0.75, 0.1757], ["Ge", 0.25, 0.5, 0.1757], ["Ge", 0.5, 0.25, 0.1757], ["Ge", 0.75, 0.0, 0.1757], ["Ge", 0.5, 0.75, 0.1757], ["Ge", 0.75, 0.5, 0.1757], ["Ge", 0.125, 0.125, 0.1318], ["Ge", 0.375, 0.375, 0.1318], ["Ge", 0.125, 0.625, 0.1318], ["Ge", 0.375, 0.875, 0.1318], ["Ge", 0.625, 0.125, 0.1318], ["Ge", 0.875, 0.375, 0.1318], ["Ge", 0.625, 0.625, 0.1318], ["Ge", 0.875, 0.875, 0.1318], ["Ge", 0.0011, 0.0032, 0.0848], ["Ge", 0.2591, 0.2429, 0.0888], ["Ge", 0.0018, 0.4883, 0.0886], ["Ge", 0.2557, 0.7545, 0.0846], ["Ge", 0.5023, 0.9989, 0.0868], ["Ge", 0.7533, 0.2481, 0.0891], ["Ge", 0.4988, 0.5044, 0.0874], ["Ge", 0.7531, 0.7452, 0.0877], ["Ge", 0.136, 0.3732, 0.0442], ["Ge", 0.3598, 0.1016, 0.0417], ["Ge", 0.1259, 0.8779, 0.039], ["Ge", 0.3835, 0.6323, 0.0379], ["Ge", 0.6214, 0.3652, 0.0461], ["Ge", 0.8796, 0.1355, 0.0391], ["Ge", 0.6298, 0.8723, 0.0414], ["Ge", 0.8662, 0.605, 0.0461], ["Ge", 0.0339, 0.2357, 0.9929], ["Ge", 0.21, 0.9728, 0.9742], ["Ge", 0.0019, 0.7245, 0.0059], ["Ge", 0.2285, 0.5275, 0.0022], ["Ge", 0.5053, 0.2276, 0.0078], ["Ge", 0.727, 0.0305, 0.0004], ["Ge", 0.5384, 0.7297, 0.9909], ["Ge", 0.7313, 0.4936, 0.9982], ["Mg", 0.7292, 0.56, 0.6056], ["O", 0.6166, 0.1323, 0.9817], ["O", 0.1656, 0.2212, 0.4846], ["Mg", 0.9497, 0.4675, 0.7966], ["Mg", 0.4638, 0.9381, 0.921], ["O", 0.0487, 0.4011, 0.6362], ["O", 0.1745, 0.0226, 0.7307], ["Mg", 0.4088, 0.943, 0.815], ["Mg", 0.7382, 0.6135, 0.8381], ["Mg", 0.51, 0.3956, 0.571], ["Mg", 0.2985, 0.5613, 0.5148], ["O", 0.8103, 0.9156, 0.641], ["Mg", 0.8037, 0.283, 0.5991], ["O", 0.1325, 0.5161, 0.8026], ["Mg", 0.6009, 0.6593, 0.685], ["O", 0.8405, 0.3592, 0.684], ["O", 0.4407, 0.1164, 0.7281], ["Mg", 0.0593, 0.7125, 0.4934], ["O", 0.9127, 0.8279, 0.4637], ["Mg", 0.0625, 0.629, 0.8408], ["Mg", 0.5393, 0.1523, 0.8453], ["O", 0.9927, 0.5585, 0.4839], ["Mg", 0.1709, 0.8727, 0.5762], ["Mg", 0.8481, 0.2974, 0.7416], ["O", 0.6611, 0.469, 0.8524], ["Mg", 0.9453, 0.9154, 0.5238], ["Mg", 0.6666, 0.8492, 0.6227], ["O", 0.2775, 0.7495, 0.5994], ["O", 0.0488, 0.573, 0.8995], ["Mg", 0.8649, 0.1842, 0.5275], ["O", 0.2501, 0.4908, 0.7146], ["Mg", 0.8778, 0.471, 0.5208], ["Mg", 0.8932, 0.5806, 0.9258], ["O", 0.0642, 0.7985, 0.8601], ["Mg", 0.0788, 0.736, 0.9215], ["Mg", 0.3763, 0.9242, 0.5172], ["Mg", 0.9584, 0.8175, 0.6495], ["Mg", 0.5788, 0.2065, 0.9231], ["O", 0.7693, 0.6571, 0.8968], ["Mg", 0.7606, 0.8651, 0.7022], ["O", 0.8696, 0.5903, 0.5686], ["O", 0.4785, 0.3037, 0.9619], ["Mg", 0.2258, 0.9044, 0.8751], ["O", 0.2323, 0.9213, 0.8076], ["Mg", 0.5394, 0.9658, 0.7345], ["Mg", 0.8876, 0.7987, 0.8443], ["O", 0.4004, 0.1235, 0.6397], ["Mg", 0.4835, 0.7047, 0.8809], ["Mg", 0.5625, 0.4271, 0.7614], ["O", 0.915, 0.3325, 0.552], ["O", 0.5832, 0.8426, 0.6783], ["O", 0.1357, 0.1797, 0.6696], ["Mg", 0.2596, 0.8859, 0.7479], ["O", 0.7837, 0.8976, 0.5483], ["O", 0.7861, 0.8979, 0.8753], ["O", 0.2619, 0.0036, 0.5514], ["O", 0.6357, 0.605, 0.9768], ["Mg", 0.5742, 0.7337, 0.7731], ["O", 0.9328, 0.1293, 0.7145], ["Mg", 0.2077, 0.1007, 0.8132], ["Mg", 0.1559, 0.4058, 0.7535], ["Mg", 0.7741, 0.8109, 0.9287], ["O", 0.7755, 0.9735, 0.9531], ["Mg", 0.3188, 0.1927, 0.8792], ["Mg", 0.7732, 0.0593, 0.8969], ["O", 0.4503, 0.569, 0.4769], ["O", 0.5667, 0.2692, 0.7958], ["O", 0.7462, 0.1829, 0.483], ["Mg", 0.1191, 0.6171, 0.7039], ["O", 0.7282, 0.7222, 0.7376], ["O", 0.9294, 0.7377, 0.9561], ["Mg", 0.6529, 0.1321, 0.7728], ["O", 0.8031, 0.1874, 0.7891], ["O", 0.7424, 0.5684, 0.667], ["Mg", 0.6003, 0.1989, 0.5181], ["Mg", 0.0852, 0.1746, 0.7472], ["O", 0.7265, 0.1533, 0.5657], ["O", 0.7092, 0.2302, 0.8842], ["O", 0.1685, 0.8748, 0.934], ["Mg", 0.4019, 0.4826, 0.679], ["Mg", 0.2049, 0.3131, 0.64], ["O", 0.3713, 0.8816, 0.4563], ["O", 0.9044, 0.3656, 0.8448], ["O", 0.2401, 0.7269, 0.7217], ["O", 0.2368, 0.3474, 0.8816], ["O", 0.7117, 0.0188, 0.7277], ["O", 0.8681, 0.3806, 0.4599], ["O", 0.3313, 0.9054, 0.6789], ["O", 0.925, 0.1379, 0.8847], ["Mg", 0.8803, 0.0321, 0.7641], ["Mg", 0.4086, 0.7585, 0.7008], ["O", 0.4969, 0.6156, 0.7366], ["Mg", 0.0426, 0.6328, 0.5836], ["Mg", 0.0661, 0.1062, 0.6095], ["Mg", 0.0692, 0.1361, 0.9106], ["O", 0.466, 0.2823, 0.8814], ["Mg", 0.2935, 0.5592, 0.6012], ["O", 0.5376, 0.7851, 0.9391], ["Mg", 0.0615, 0.924, 0.813], ["Mg", 0.9804, 0.2617, 0.6699], ["O", 0.4001, 0.4552, 0.7986], ["O", 0.1162, 0.1095, 0.9704], ["O", 0.0032, 0.3359, 0.7562], ["Mg", 0.5818, 0.1437, 0.6034], ["Mg", 0.6119, 0.9248, 0.5399], ["O", 0.6535, 0.1938, 0.6558], ["Mg", 0.7896, 0.1034, 0.6759], ["O", 0.7872, 0.4538, 0.9476], ["O", 0.7119, 0.6883, 0.4919], ["Mg", 0.7331, 0.3345, 0.8245], ["O", 0.0511, 0.6686, 0.6458], ["O", 0.3782, 0.1187, 0.8244], ["O", 0.5217, 0.0275, 0.4949], ["O", 0.0383, 0.0904, 0.7991], ["O", 0.1639, 0.5242, 0.56], ["Mg", 0.1258, 0.4281, 0.917], ["O", 0.226, 0.6976, 0.4831], ["O", 0.5819, 0.0045, 0.8036], ["O", 0.9769, 0.0652, 0.5548], ["O", 0.4768, 0.5391, 0.8969], ["Mg", 0.4514, 0.9581, 0.6415], ["Mg", 0.3885, 0.4054, 0.9227], ["O", 0.5758, 0.0369, 0.8923], ["O", 0.9589, 0.5851, 0.7249], ["Mg", 0.4002, 0.2221, 0.7757], ["O", 0.532, 0.3783, 0.7018], ["O", 0.1713, 0.2247, 0.5825], ["O", 0.093, 0.9308, 0.6333], ["Mg", 0.4577, 0.7119, 0.5912], ["Mg", 0.9348, 0.5098, 0.6652], ["Mg", 0.499, 0.2147, 0.6822], ["Mg", 0.6469, 0.5293, 0.912], ["O", 0.9094, 0.8808, 0.7924], ["O", 0.6052, 0.7343, 0.8324], ["O", 0.7453, 0.4337, 0.7673], ["O", 0.4304, 0.5618, 0.5597], ["Mg", 0.9404, 0.1992, 0.828], ["O", 0.3979, 0.8558, 0.8709], ["Mg", 0.3311, 0.1587, 0.5817], ["Mg", 0.2131, 0.8032, 0.6545], ["Mg", 0.9099, 0.7442, 0.7554], ["O", 0.0144, 0.3032, 0.9426], ["O", 0.5852, 0.3799, 0.5095], ["Mg", 0.8631, 0.2996, 0.9011], ["Mg", 0.0769, 0.3708, 0.573], ["O", 0.4475, 0.6423, 0.6544], ["O", 0.0371, 0.7861, 0.5484], ["O", 0.3403, 0.4124, 0.6287], ["Mg", 0.7852, 0.555, 0.7274], ["Mg", 0.7813, 0.7288, 0.5487], ["Mg", 0.4989, 0.4249, 0.8481], ["Mg", 0.289, 0.0788, 0.6902], ["O", 0.1172, 0.6345, 0.9841], ["Mg", 0.1296, 0.1016, 0.524], ["O", 0.1903, 0.0789, 0.8749], ["O", 0.6642, 0.4037, 0.6031], ["Mg", 0.5434, 0.6556, 0.5157], ["Mg", 0.8332, 0.0256, 0.5908], ["O", 0.363, 0.3529, 0.471], ["O", 0.2564, 0.4628, 0.955], ["O", 0.9, 0.6411, 0.8131], ["O", 0.4395, 0.8448, 0.7596], ["Mg", 0.6758, 0.3771, 0.6651], ["Mg", 0.2496, 0.3972, 0.8251], ["Mg", 0.6337, 0.9062, 0.8485], ["O", 0.0578, 0.9868, 0.4845], ["O", 0.486, 0.8064, 0.5362], ["Mg", 0.0436, 0.0037, 0.6914], ["O", 0.9003, 0.1551, 0.6296], ["O", 0.4795, 0.2206, 0.5634], ["O", 0.2297, 0.2652, 0.7796], ["O", 0.9416, 0.8615, 0.7076], ["Mg", 0.3358, 0.5817, 0.7589], ["O", 0.6473, 0.7037, 0.5883], ["O", 0.3507, 0.0155, 0.9575], ["O", 0.5651, 0.9683, 0.598]]}, "structure_after_r2scan": {"lattice_angstrom": [[11.361, 0.0, 0.0], [0.0, 11.361, 0.0], [0.0, 0.0, 32.325]], "sites_fractional": [["Ge", 0.9856, 0.9699, 0.4353], ["Ge", 0.2627, 0.2788, 0.4476], ["Ge", 0.9696, 0.4821, 0.4358], ["Ge", 0.2877, 0.748, 0.4361], ["Ge", 0.4817, 0.9844, 0.4429], ["Ge", 0.7756, 0.2554, 0.4356], ["Ge", 0.5208, 0.4347, 0.4629], ["Ge", 0.7662, 0.7597, 0.4445], ["Ge", 0.1312, 0.3811, 0.3979], ["Ge", 0.3709, 0.1321, 0.4015], ["Ge", 0.132, 0.8586, 0.3965], ["Ge", 0.4081, 0.6035, 0.396], ["Ge", 0.6218, 0.3662, 0.3989], ["Ge", 0.8854, 0.1196, 0.3925], ["Ge", 0.6254, 0.8724, 0.3996], ["Ge", 0.866, 0.6258, 0.3946], ["Ge", 0.0083, 0.2532, 0.3517], ["Ge", 0.2491, 0.0006, 0.354], ["Ge", 0.9988, 0.7466, 0.3511], ["Ge", 0.2547, 0.5096, 0.3521], ["Ge", 0.4962, 0.2464, 0.353], ["Ge", 0.7475, 0.9991, 0.3523], ["Ge", 0.4999, 0.7503, 0.3515], ["Ge", 0.7417, 0.4978, 0.3525], ["Ge", 0.125, 0.125, 0.3075], ["Ge", 0.375, 0.375, 0.3075], ["Ge", 0.125, 0.625, 0.3075], ["Ge", 0.375, 0.875, 0.3075], ["Ge", 0.625, 0.125, 0.3075], ["Ge", 0.875, 0.375, 0.3075], ["Ge", 0.625, 0.625, 0.3075], ["Ge", 0.875, 0.875, 0.3075], ["Ge", 0.0, 0.0, 0.2636], ["Ge", 0.25, 0.25, 0.2636], ["Ge", 0.0, 0.5, 0.2636], ["Ge", 0.25, 0.75, 0.2636], ["Ge", 0.5, 0.0, 0.2636], ["Ge", 0.75, 0.25, 0.2636], ["Ge", 0.5, 0.5, 0.2636], ["Ge", 0.75, 0.75, 0.2636], ["Ge", 0.125, 0.375, 0.2197], ["Ge", 0.375, 0.125, 0.2197], ["Ge", 0.125, 0.875, 0.2197], ["Ge", 0.375, 0.625, 0.2197], ["Ge", 0.625, 0.375, 0.2197], ["Ge", 0.875, 0.125, 0.2197], ["Ge", 0.625, 0.875, 0.2197], ["Ge", 0.875, 0.625, 0.2197], ["Ge", 0.0, 0.25, 0.1757], ["Ge", 0.25, 0.0, 0.1757], ["Ge", 0.0, 0.75, 0.1757], ["Ge", 0.25, 0.5, 0.1757], ["Ge", 0.5, 0.25, 0.1757], ["Ge", 0.75, 0.0, 0.1757], ["Ge", 0.5, 0.75, 0.1757], ["Ge", 0.75, 0.5, 0.1757], ["Ge", 0.125, 0.125, 0.1318], ["Ge", 0.375, 0.375, 0.1318], ["Ge", 0.125, 0.625, 0.1318], ["Ge", 0.375, 0.875, 0.1318], ["Ge", 0.625, 0.125, 0.1318], ["Ge", 0.875, 0.375, 0.1318], ["Ge", 0.625, 0.625, 0.1318], ["Ge", 0.875, 0.875, 0.1318], ["Ge", 0.0013, 0.0027, 0.0848], ["Ge", 0.2553, 0.2446, 0.0867], ["Ge", 0.9995, 0.4935, 0.088], ["Ge", 0.2499, 0.7572, 0.0841], ["Ge", 0.4936, 1.0, 0.0859], ["Ge", 0.7573, 0.2499, 0.0885], ["Ge", 0.4967, 0.5048, 0.087], ["Ge", 0.7485, 0.7507, 0.0876], ["Ge", 0.1272, 0.3708, 0.0434], ["Ge", 0.3563, 0.1066, 0.038], ["Ge", 0.1285, 0.8879, 0.0363], ["Ge", 0.3782, 0.6318, 0.0386], ["Ge", 0.6271, 0.3735, 0.0482], ["Ge", 0.8781, 0.1324, 0.0395], ["Ge", 0.6236, 0.8738, 0.042], ["Ge", 0.8667, 0.6137, 0.0456], ["Ge", 0.0266, 0.2362, 0.9924], ["Ge", 0.2197, 0.997, 0.9705], ["Ge", 0.0011, 0.7322, 0.0059], ["Ge", 0.2213, 0.5253, 0.0017], ["Ge", 0.5112, 0.2342, 0.0102], ["Ge", 0.7247, 0.0266, 0.0008], ["Ge", 0.5304, 0.7294, 0.9923], ["Ge", 0.7315, 0.5019, 0.9993], ["Mg", 0.714, 0.5592, 0.6058], ["O", 0.6158, 0.1341, 0.9831], ["O", 0.1968, 0.2276, 0.4916], ["Mg", 0.9137, 0.4723, 0.794], ["Mg", 0.4534, 0.9412, 0.9192], ["O", 0.0267, 0.3968, 0.6349], ["O", 0.1651, 0.0323, 0.7317], ["Mg", 0.3951, 0.9397, 0.8149], ["Mg", 0.7258, 0.6167, 0.8391], ["Mg", 0.5062, 0.3958, 0.5671], ["Mg", 0.3406, 0.55, 0.5037], ["O", 0.7956, 0.9152, 0.6431], ["Mg", 0.7894, 0.2799, 0.5961], ["O", 0.1616, 0.5229, 0.8059], ["Mg", 0.5878, 0.6611, 0.6882], ["O", 0.8276, 0.3632, 0.6866], ["O", 0.4311, 0.126, 0.7285], ["Mg", 0.093, 0.6483, 0.5132], ["O", 0.8817, 0.8634, 0.4607], ["Mg", 0.0618, 0.6241, 0.8424], ["Mg", 0.5288, 0.152, 0.8462], ["O", 0.9827, 0.5504, 0.4847], ["Mg", 0.1499, 0.8666, 0.5776], ["Mg", 0.8363, 0.2948, 0.7428], ["O", 0.6539, 0.4719, 0.8543], ["Mg", 0.9354, 0.9151, 0.5219], ["Mg", 0.6552, 0.8416, 0.6214], ["O", 0.2514, 0.7383, 0.6019], ["O", 0.0476, 0.5707, 0.9005], ["Mg", 0.8586, 0.1699, 0.5255], ["O", 0.2345, 0.5015, 0.7184], ["Mg", 0.8655, 0.4639, 0.5194], ["Mg", 0.8918, 0.5843, 0.925], ["O", 0.0617, 0.7948, 0.8648], ["Mg", 0.088, 0.7335, 0.9243], ["Mg", 0.3655, 0.9211, 0.5189], ["Mg", 0.9416, 0.8214, 0.6544], ["Mg", 0.5658, 0.203, 0.9242], ["O", 0.765, 0.6656, 0.8972], ["Mg", 0.7404, 0.8701, 0.7047], ["O", 0.8539, 0.5773, 0.5686], ["O", 0.4911, 0.3163, 0.9649], ["Mg", 0.2191, 0.8959, 0.8754], ["O", 0.2179, 0.9171, 0.8085], ["Mg", 0.5208, 0.9748, 0.7369], ["Mg", 0.8851, 0.7953, 0.8475], ["O", 0.3903, 0.1327, 0.6403], ["Mg", 0.4748, 0.7083, 0.8826], ["Mg", 0.5518, 0.4281, 0.7612], ["O", 0.9033, 0.3222, 0.5499], ["O", 0.5726, 0.8446, 0.6795], ["O", 0.1226, 0.1771, 0.6692], ["Mg", 0.236, 0.8857, 0.7496], ["O", 0.7766, 0.8983, 0.5498], ["O", 0.7809, 0.9036, 0.8746], ["O", 0.2453, 0.9989, 0.5526], ["O", 0.6278, 0.6081, 0.977], ["Mg", 0.5574, 0.735, 0.7744], ["O", 0.9194, 0.136, 0.7152], ["Mg", 0.1998, 0.1004, 0.8112], ["Mg", 0.1412, 0.4123, 0.7569], ["Mg", 0.7845, 0.82, 0.9276], ["O", 0.7743, 0.976, 0.9533], ["Mg", 0.3057, 0.1642, 0.8854], ["Mg", 0.7684, 0.0662, 0.8965], ["O", 0.4956, 0.5817, 0.4777], ["O", 0.5629, 0.2672, 0.7979], ["O", 0.7399, 0.1776, 0.4807], ["Mg", 0.1055, 0.6209, 0.7042], ["O", 0.7126, 0.7222, 0.7403], ["O", 0.9308, 0.7434, 0.9551], ["Mg", 0.6469, 0.1301, 0.7739], ["O", 0.7962, 0.1871, 0.7906], ["O", 0.7254, 0.5688, 0.6674], ["Mg", 0.5942, 0.1954, 0.5173], ["Mg", 0.0765, 0.1828, 0.748], ["O", 0.7148, 0.1484, 0.5637], ["O", 0.6951, 0.2349, 0.8857], ["O", 0.1865, 0.873, 0.9379], ["Mg", 0.3811, 0.4944, 0.6799], ["Mg", 0.1858, 0.3143, 0.6391], ["O", 0.362, 0.8812, 0.4582], ["O", 0.8894, 0.3747, 0.8453], ["O", 0.2104, 0.7494, 0.7129], ["O", 0.1882, 0.3033, 0.8818], ["O", 0.6959, 0.0248, 0.728], ["O", 0.8614, 0.3781, 0.4577], ["O", 0.3306, 0.9156, 0.6768], ["O", 0.9155, 0.1517, 0.8848], ["Mg", 0.8769, 0.0325, 0.766], ["Mg", 0.391, 0.7643, 0.7027], ["O", 0.4794, 0.61, 0.7413], ["Mg", 0.0116, 0.628, 0.5897], ["Mg", 0.0508, 0.1043, 0.6117], ["Mg", 0.0714, 0.1662, 0.9047], ["O", 0.4427, 0.2799, 0.885], ["Mg", 0.267, 0.5518, 0.5952], ["O", 0.5123, 0.789, 0.9421], ["Mg", 0.049, 0.9435, 0.8246], ["Mg", 0.9612, 0.261, 0.6693], ["O", 0.3963, 0.4326, 0.8013], ["O", 0.1108, 0.1197, 0.9653], ["O", 0.9916, 0.3409, 0.7603], ["Mg", 0.572, 0.1476, 0.6028], ["Mg", 0.6043, 0.9298, 0.5418], ["O", 0.6397, 0.1984, 0.6563], ["Mg", 0.7731, 0.1016, 0.6768], ["O", 0.782, 0.4594, 0.9481], ["O", 0.7184, 0.7035, 0.4931], ["Mg", 0.7202, 0.3312, 0.8275], ["O", 0.0088, 0.6612, 0.6489], ["O", 0.3658, 0.1179, 0.8268], ["O", 0.5154, 0.0261, 0.4961], ["O", 0.0267, 0.0984, 0.7982], ["O", 0.127, 0.5295, 0.5592], ["Mg", 0.1159, 0.4215, 0.9176], ["O", 0.2382, 0.6797, 0.4835], ["O", 0.566, 0.0023, 0.803], ["O", 0.9705, 0.0558, 0.5583], ["O", 0.4673, 0.5406, 0.8991], ["Mg", 0.4599, 0.9686, 0.646], ["Mg", 0.3941, 0.4058, 0.9283], ["O", 0.5705, 0.0378, 0.8918], ["O", 0.9471, 0.5858, 0.7291], ["Mg", 0.3927, 0.2283, 0.7783], ["O", 0.5162, 0.3862, 0.7012], ["O", 0.1578, 0.2232, 0.5832], ["O", 0.0768, 0.9281, 0.6359], ["Mg", 0.435, 0.7092, 0.5939], ["Mg", 0.9197, 0.5081, 0.6667], ["Mg", 0.4856, 0.2231, 0.6824], ["Mg", 0.644, 0.5355, 0.9131], ["O", 0.9083, 0.8835, 0.7969], ["O", 0.5924, 0.7352, 0.8338], ["O", 0.7385, 0.4392, 0.7686], ["O", 0.4156, 0.5543, 0.5595], ["Mg", 0.9336, 0.2131, 0.8278], ["O", 0.39, 0.8553, 0.8702], ["Mg", 0.322, 0.1554, 0.5818], ["Mg", 0.2065, 0.8154, 0.6554], ["Mg", 0.8976, 0.7496, 0.7583], ["O", 0.9964, 0.313, 0.945], ["O", 0.5842, 0.3727, 0.5079], ["Mg", 0.8478, 0.3083, 0.9022], ["Mg", 0.0574, 0.3682, 0.5729], ["O", 0.4391, 0.6501, 0.6557], ["O", 0.0203, 0.7747, 0.5485], ["O", 0.3108, 0.4222, 0.6312], ["Mg", 0.7749, 0.5596, 0.7274], ["Mg", 0.7922, 0.7284, 0.5481], ["Mg", 0.494, 0.4207, 0.8517], ["Mg", 0.2784, 0.0823, 0.6891], ["O", 0.1156, 0.6357, 0.9839], ["Mg", 0.1257, 0.1096, 0.5263], ["O", 0.1639, 0.0588, 0.8714], ["O", 0.6565, 0.3991, 0.6027], ["Mg", 0.5603, 0.6713, 0.523], ["Mg", 0.8192, 0.0216, 0.5921], ["O", 0.3609, 0.3965, 0.468], ["O", 0.2495, 0.4575, 0.9539], ["O", 0.8936, 0.6397, 0.8161], ["O", 0.4208, 0.8479, 0.759], ["Mg", 0.6639, 0.3798, 0.6654], ["Mg", 0.2397, 0.3767, 0.8292], ["Mg", 0.6282, 0.9067, 0.8486], ["O", 0.0252, 0.0262, 0.4836], ["O", 0.4727, 0.8085, 0.5411], ["Mg", 0.0327, 0.0081, 0.6943], ["O", 0.883, 0.1551, 0.6294], ["O", 0.4702, 0.224, 0.562], ["O", 0.2177, 0.2643, 0.7796], ["O", 0.9224, 0.8714, 0.712], ["Mg", 0.3227, 0.5597, 0.7682], ["O", 0.6402, 0.7005, 0.5842], ["O", 0.3374, 0.0569, 0.9392], ["O", 0.5637, 0.9726, 0.5996]]}, "definitions": "The barrier for holes is the channel's valence edge less the insulator's, and that for electrons is the insulator's conduction edge less the channel's. By our own rule, the glass's valence edge passes over one filled level for every 20 anions, which in oxides usually puts it 0.2 to 0.7 eV under the highest, and with nitrogen can put it further. Its conduction edge passes over up to as many empty levels that are spread over fewer than ten atoms.", "run_times": ["r²SCAN and HSE06 on the channel's crystal in our DFT code (8 atoms): 44 s on 16 vCPUs (Intel Xeon).", "melt, quench and vibrations of the glass with PET-MAD, 6 runs (132 atoms): 2,167 to 2,276 s each on 4 vCPUs (AMD EPYC).", "r²SCAN relaxation of the glass in our DFT code, 6 runs (132 atoms): 111 to 925 s each on 16 vCPUs (AMD EPYC, Intel Xeon).", "levels of the glass in our DFT code, once with HSE06 and twice with dielectric-dependent PBE0, 6 runs (132 atoms): 323 to 548 s each on 16 vCPUs (AMD EPYC).", "melt and quench of the insulator on the channel with PET-MAD, 4 runs (264 atoms): 1,335 to 1,858 s each on 16 vCPUs (AMD EPYC).", "r²SCAN dynamics of the stack in our DFT code, 156 runs (264 atoms): 769 to 4,934 s each on 16 vCPUs (AMD EPYC, Intel Xeon).", "r²SCAN relaxation of the stack in our DFT code, 8 runs (264 atoms): 199 to 454 s each on 16 vCPUs (AMD EPYC)."]}